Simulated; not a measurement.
{"formula": "Ba2CuZnMn2F14", "space_group": "C2/c", "property": "relaxed structure and formation energy", "method": {"name": "r²SCAN+U (U = 3 eV on Cu and 1.7 eV on Mn)", "program": "dft", "known_error": "On oxides, oxysalts and halides of mono- and divalent Cu in our tests, each left out of the fit of its elements' energies, it missed measured formation enthalpies by 0.02 eV per atom on average. Its competing phases and elements may have used any of our builds. Put on one zero, their energies agreed within 0.13 meV per atom in nine of ten, but about one magnetic run in fifty ended in another state."}, "notes": ["A learned potential took the relaxation's first steps, and DFT finished it. No distortion of lower symmetry was looked for, except any that an order of spins or orbitals brings, so the crystal may be unstable against one.", "The hull is built from a list of measured and predicted phases of these elements, in the same method. Most of those were relaxed by a learned potential and then loosely by DFT, which in a few left the potential's cell as it was.", "The energies of the metals with a U, and of O₂, F₂ and Cl₂, each have a shift that is fitted to measured formation enthalpies.", "In our tests on fluorides of Cr and Co, the method favoured the metal's higher valence by about 0.2 eV per metal atom, which bears on the energy above the hull.", "A label such as F1 counts that element's sites, in the structure's order.", "In our tests on five chlorides and bromides, the gap in r²SCAN with a U was up to 1.5 eV too narrow. We have tested no fluoride, whose gap may be several eV too narrow.", "r²SCAN+U can choose the wrong magnetic order, or give one to a crystal that really has none.", "Where Cu is beyond divalent, the gap and the moments can be false: r²SCAN with a U gave both to LaCuO₃, whose films are paramagnetic metals (Wang et al., arXiv:2504.07369, 2025)."], "caution": "Some of these results are doubtful; see the notes after them.", "values": {"formation_energy_eV_per_atom": -3.068, "energy_above_hull_meV_per_atom": 22, "band_gap_eV": 1.94, "gap_is_direct": true, "least_direct_gap_eV": 1.94, "density_g_per_cm3": 4.94, "volume_Å3_per_atom": 13.09, "magnetic_order": "ferrimagnetic", "kind_of_order_is_decided_in_this_method": false, "net_moment_μB_per_formula_unit": 7.0, "dimensions_of_bonding": 3, "is_polar": false, "nearest_neighbours_Å": {"Mn–F": 1.83, "Cu–F": 1.9, "Zn–F": 2.03, "Ba–F": 2.64}, "neighbours": {"Ba": "10 F at 2.64 to 2.97 Å [1 more F at 3.28 Å]", "Cu": "6 F (2 at 1.90, 2 at 1.95 and 2 at 2.32 Å) [CuF₆ octahedron, uneven bonds, angles 86 to 94°]", "Zn": "8 F (6 at 2.03 to 2.22 and 2 at 2.53 Å)", "Mn": "6 F at 1.83 to 2.08 Å [MnF₆ octahedron, uneven bonds, angles 85 to 98°]", "F1 and F4": "1 Mn at 1.83 to 1.90 Å, 1 Zn at 2.16 to 2.22 Å (Mn–F–Zn 112 to 133°) and 1 Ba at 2.72 to 2.90 Å", "F2": "1 Cu at 1.95 Å, 1 Zn at 2.03 Å (Cu–F–Zn 132°) and 1 Ba at 2.75 Å", "F3": "1 Cu at 1.90 Å, 1 Mn at 2.08 Å (Cu–F–Mn 130°) and 1 Ba at 2.77 Å", "F5": "1 Mn at 1.91 Å, 1 Cu at 2.32 Å (Mn–F–Cu 119°) and 2 Ba at 2.78 and 2.89 Å", "F6": "1 Mn at 2.08 Å, 1 Zn at 2.53 Å and 2 Ba at 2.64 and 2.70 Å", "F7": "1 Mn at 1.83 Å and 2 Ba at 2.72 and 2.97 Å"}, "shortest_distances_of_other_pairs_Å": {"Zn–Mn": 3.37, "Ba–Mn": 3.56, "Cu–Mn": 3.61, "Cu–Zn": 3.64, "Ba–Cu": 3.84}, "lowest_mixture_of_other_formulas": [{"formula": "BaMnF5", "space_group": "P2_12_12_1", "share_of_atoms": 0.7, "formation_energy_eV_per_atom": -3.454, "structure_is_from": "the Materials Project"}, {"formula": "CuF2", "space_group": "P2_1/c", "share_of_atoms": 0.15, "formation_energy_eV_per_atom": -1.878, "structure_is_from": "the Materials Project"}, {"formula": "ZnF2", "space_group": "P4_2/mnm", "share_of_atoms": 0.15, "formation_energy_eV_per_atom": -2.605, "structure_is_from": "the Materials Project"}], "energy_above_that_mixture_meV_per_atom": 22}, "structure": {"cell": {"a": 13.698, "b": 5.269, "c": 14.527, "beta": 93.05}, "sites": [["Ba", "8f", 0.1865, 0.4412, 0.1256], ["Cu", "4a", 0, 0, 0], ["Zn", "4e", 0, 0.9485, 0.25], ["Mn", "8f", 0.1183, 0.4936, 0.3747], ["F", "8f", 0.0044, 0.3962, 0.6624], ["F", "8f", 0.0481, 0.064, 0.127], ["F", "8f", 0.0774, 0.2969, 0.4907], ["F", "8f", 0.1133, 0.2171, 0.291], ["F", "8f", 0.1357, 0.2223, 0.9556], ["F", "8f", 0.1647, 0.2684, 0.7714], ["F", "8f", 0.2455, 0.4153, 0.4082]], "relaxed_in": "r²SCAN+U (U = 3 eV on Cu and 1.7 eV on Mn)", "before_relaxation": {"source": "a calculated one from the Materials Project", "space_group": "C2/c", "cell": {"a": 13.871, "b": 5.368, "c": 14.819, "beta": 93.28}, "sites": [["Ba", "8f", 0.1878, 0.4266, 0.1264], ["Cu", "4a", 0, 0, 0], ["Zn", "4e", 0, 0.935, 0.25], ["Mn", "8f", 0.1194, 0.4806, 0.374], ["F", "8f", 0.0041, 0.4076, 0.6606], ["F", "8f", 0.0487, 0.0536, 0.1259], ["F", "8f", 0.0803, 0.2914, 0.4889], ["F", "8f", 0.1144, 0.199, 0.2905], ["F", "8f", 0.1405, 0.2317, 0.9552], ["F", "8f", 0.1633, 0.2862, 0.7718], ["F", "8f", 0.2479, 0.401, 0.4046]]}}, "notes_on_the_results": {"notes": ["Through its 10 F, Ba shares a face with 1 Mn, edges with 1 Ba, 1 Cu, 2 Zn and 2 Mn, and corners with 4 Ba, 2 Cu, 1 Zn and 2 Mn. Through its 6 F, Cu shares edges with 2 Ba, and corners with 4 Ba, 2 Zn and 4 Mn. Through its 8 F, Zn shares edges with 4 Ba and 2 Mn, and corners with 2 Ba, 2 Cu and 2 Mn. Through its 6 F, Mn shares a face with 1 Ba, edges with 2 Ba and 1 Zn, and corners with 2 Ba, 2 Cu and 1 Zn.", "The formation energy is relative to bcc Ba, Cu's fitted energy, hcp Zn, Mn's fitted energy and F₂'s fitted energy.", "No other structure of this formula was found to lie lower.", "The magnetic order is undecided, since the lowest states are too close to rank with confidence.", "Occupations of the d shells' natural orbitals, out of 1 for each spin, with U = 3 eV on Cu and 1.7 eV on Mn: Cu, majority 1.00 × 2, 0.99 × 3 and minority 1.00 × 2, 0.99 × 2, 0.22; Mn, majority 1.00, 0.99 × 3, 0.35 and minority 0.21, 0.14, 0.08, 0.07, 0.06.", "The electrons with a U may settle in several states, and this is the lowest that a search found in this cell.", "The band gap is direct, at the zone-boundary point k = (1, 0, 0). Both edges of the gap belong to the majority spin. Here k is in the reciprocal axes of the conventional cell."]}, "run_times": {"relaxation_and_ground_state": ["The learned potential PET-OMat, first guess at the structure, which DFT may not use (40 atoms): 12 s on 4 vCPUs (AMD EPYC).", "r²SCAN+U single point, 28 runs (spin-polarised): from 14 s (40 atoms, 12 k-points, light settings) to 93 s (40 atoms, 80 k-points) on 16 vCPUs (AMD EPYC), summing to 19 min.", "r²SCAN+U search for the lowest filling of the orbitals, 2 runs (40 atoms, spin-polarised, light settings): 70 s (9 k-points) and 75 s (5 k-points) on 4 vCPUs (AMD EPYC).", "r²SCAN+U relaxation, 3 runs (40 atoms, 24 k-points, spin-polarised): from 44 s (7 steps) to 69 s (10 steps) on 16 vCPUs (AMD EPYC), summing to 2.8 min.", "r²SCAN+U single point with band energies, 2 runs (40 atoms, 80 k-points, spin-polarised): 71 s (bands at 30 k-points) and 84 s (bands at 53 k-points) on 16 vCPUs (AMD EPYC).", "Together these used 6.6 vCPU-hours."]}}